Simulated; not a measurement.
{"formula": "Rb4AuOBr", "space_group": "I4mm", "property": "Mössbauer parameters", "of": {"nucleus": "197Au"}, "method": {"name": "r²SCAN+rVV10", "program": "dft", "known_error": "Those of linear gold(I) were 11 to 38% too small, and those of square-planar gold(III) up to 1.9 mm/s off, most of all where the measured one is near zero."}, "notes": ["Spin–orbit coupling is left out, which can move the gradients at and beside Au. In our tests it moved some heavy elements' by next to nothing, and Bi's in Bi₂Se₃ by over half.", "The line was fitted to shifts from −1.47 to +2.45 mm/s, so one outside that range may be further off."], "caution": "The crystal's structure or ground state is in some doubt; see the notes after the results.", "structure": {"cell": {"a": 5.392, "c": 17.101}, "sites": [["Rb", "2a", 0, 0, 0], ["Rb", "2a", 0, 0, 0.3122], ["Rb", "4b", 0, 0.5, 0.1545], ["Au", "2a", 0, 0, 0.7972], ["O", "2a", 0, 0, 0.1554], ["Br", "2a", 0, 0, 0.5149]], "relaxed_in": "r²SCAN+rVV10", "starting_structure": "a calculated one from the Alexandria database"}, "values": {"sites": {"Au": {"isomer_shift_mm_per_s": null, "quadrupole_splitting_mm_per_s": -0.11, "Vzz_1e21_V_per_m2": -1.04, "asymmetry": 0, "Vzz_axis": "along c (towards a neighbouring Rb)"}}}, "ground_state": {"method": "r²SCAN+rVV10", "program": "dft", "energy_above_hull_meV_per_atom": 34, "magnetic_order": "none"}, "notes_on_the_results": {"notes": ["The parameters are for atoms at rest. Velocities are for the γ ray of 77.3 keV. The splitting has the sign of eQVzz, for the ground level's tabulated quadrupole moment Q of +547 mb (Stone, IAEA, INDC(NDS)-0833, 2021).", "At Au the isomer shift comes out as +7.98 mm/s.", "By Löwdin's projections in the DFT code, Au's d orbitals hold 9.96 electrons, and dxy + dx²−y² − (dxz + dyz)/2 − dz² is 0.00, with z along the axis of Vzz. These counts move charge from anions to cations, so they compare only between sites with like neighbours, and to about 0.03 electron. A positive imbalance makes Vzz more positive, but uneven p orbitals, which aren't counted, often outweigh it.", "The isomer shift is against a source in Pt, from the density at the nucleus by a straight line that is fitted to the measured shifts of 12 sites. It misses those by nearly a fifth of their range, so the shift isn't given as a value.", "The remaining notes are on the crystal's structure and ground state.", "In our tests on compounds of Rh, Ir, Pd, Pt or Au with oxygen or a halogen, so narrow a gap in r²SCAN+rVV10 was typically 45 to 65% narrower than HSE06's, which may itself be too wide."]}, "run_times": {"this_property": ["r²SCAN+rVV10 single point with electric field gradients (7 atoms, 147 k-points): 19 s on 4 vCPUs (Intel Xeon).", "r²SCAN+rVV10 single point (7 atoms, 147 k-points): 34 s on 4 vCPUs (Intel Xeon).", "Together these used 3.5 vCPU-minutes."]}}